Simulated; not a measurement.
{"defect": "Nb in place of Hf", "place": "2.4 Å from the electrode's outer plane at interface 1", "stack": "monoclinic HfO₂(010) between Mo(110) electrodes", "series": ["Nb in place of the oxide's cation, in a stack of monoclinic HfO₂(010) between Mo(110) electrodes, by its depth", "Impurities in place of the oxide's cation at interface 1, in a stack of monoclinic HfO₂(010) between Mo(110) electrodes, by the element", "Nb in place of the oxide's cation at the interface, for monoclinic HfO₂ between electrodes, by the electrode"], "model": "The clean cell has 243 atoms and an area of 107 Å², with sides of 10.6 and 10.2 Å. It repeats the electrode and the oxide with no vacuum, so it's a shorted capacitor with two interfaces, whose outer planes of metal are 21.0 Å apart. The electrode is 5 atomic planes of bcc Mo(110). It's strained by +2.5% and −1.0% in the plane, to fit the oxide, which has r²SCAN's lattice. The oxide has its exact formula, with no further oxygen for the electrode. From interface 1 to 2, its planes of 8 cations have 8, 16, 16, 16, 16, 16, 16 and 8 O atoms before, between and after them. The learned potential PET-MAD annealed its faces from 2200 K, with springs that kept the electrode whole and the layers from mixing. r²SCAN took the lowest of 3 such stacks, tried 14 local disturbances on it (none of the last round lowered it by over 0.06 eV), and relaxed its atoms and period. It is one model, and a real interface has many structures.", "method": "Plane-wave PAW DFT, with waves that fade out about a cutoff of 510 eV and end at 561, a shifted 2×2×1 k-mesh and 0.2 eV of Gaussian smearing, extrapolated to none. The meta-GGA r²SCAN relaxed all the atoms. The screened hybrid HSE06, the meta-GGA LAK and the GGA PBEsol are single points on its structures. Each functional's last run had a search for lower electronic states, and a free spin unless a note says otherwise. A hybrid gives the oxide the widest gap of these, and is the least suited to the metal. The learned potential PET-MAD relaxed 13 starts at this site. r²SCAN relaxed 2 of the resulting forms. Before r²SCAN's lowest form was chosen, another learned potential relaxed 64 distortions of the best so far, and r²SCAN relaxed 3 of the new forms that it gave. The lattice is the clean stack's. Every formation energy includes r²SCAN's step to a 4×4×1 mesh, which is −0.01 eV. The oxide's band edges are its bulk's in the same functional, lined up by the potential at its inner atoms. The cell is neutral, so any charge on the defect comes from the electrodes, whose Fermi level sets it. Every value is for this cell's 9.4 × 10¹³ defects per cm², with no correction to a lone defect. Inside the oxide that density favours smaller charges, lowers a positive defect's levels and raises a negative one's. No value has vibrations or temperature.", "known_errors": "Against 10 measured barriers for electrons, in stacks with stoichiometric interfaces, HSE06 was 1.34 eV off on average (42% of their size), mostly too low. That failed our check, as it did no better between like cases than predicting no change. Against 8 measured barriers for electrons, in stacks with oxidised interfaces, HSE06 was 0.80 eV off on average (25% of their size), mostly too low. That failed our check, as it did no better between like cases than predicting no change. A defect's shift of the barrier had the measured sign in 9 of 9 cases in HSE06, as a median over sites, though 7 of those medians were under 0.1 eV. No formation energy or size of a shift was checked. Where this model's barriers differ from a real gate's, a defect inside the oxide can take another charge there, and its energy differs by about its charge times that. In r²SCAN, doubling the cell's area (at one k-point) lowered the formation energies of charged defects inside the oxide by 0.07 to 0.21 eV in HfO₂ (four cases, averaging 3.5% of their mean size) and by 0.4 to 0.5 eV in SiO₂ (three, 23%). It moved two in amorphous Al₂O₃ by −0.1 and +0.7 eV, the second of which had rebuilt the small cell's glass, and two at an interface by up to 0.06 eV. A harder search, from other random starts, agreed within 0.02 eV in 22 of 23 sampled cases, and lowered one O vacancy in a glass by 1.4 eV (23%). Both used only PET-MAD. Further starts from another learned potential lowered 5 of 50 cases by over 0.1 eV, by a median of 0.4 eV (19%) and up to 4.8, and the method says whether this case had those. No search annealed, so a lower form can still be missed, above all in a glass.", "notes": ["In r²SCAN O80 has left its site, 2.1 Å from the electrode's outer plane at interface 1, for a place 2.0 Å away and 1.4 Å from the electrode's outer plane at interface 1. So the values are of the defect together with that rearrangement."], "conventions": "A formation energy exchanges atoms with bcc Nb and hcp Hf. A solid element has its r²SCAN structure and no spin, and a hybrid's energy for a metal is a doubtful zero. Edges and peaks count from the Fermi level, and the near atoms' places from the defect, with z rising through the oxide from interface 1 to 2. The barrier runs from the Fermi level to the oxide's conduction edge. The bands' shift fades towards a far electrode because the two are shorted. The barrier's shift follows that of the bands back to the nearer interface, and a positive one raises the electrode's effective work function. A peak is one in the density of Kohn–Sham states on the oxide's atoms near the defect, between −5 and +2.8 eV, and isn't a charge transition level. An orbital of both spins that lay wholly on those atoms would count as two states.", "the_site_in_the_clean_stack_in_r²SCAN": [{"atom": "Hf84", "bonds_angstrom": ["O 2.03", "O 2.07", "O 2.10", "O 2.11", "O 2.20", "Mo 3.41"], "bader_charge": 2.4}], "formation_energy_eV": {"HSE06": 2.2, "LAK": 2.0, "r²SCAN": 2.3, "PBEsol": 2.19}, "electron_barrier_of_the_clean_interface_eV": {"HSE06": 1.49, "LAK": 1.26, "r²SCAN": 1.12, "PBEsol": 0.87}, "shift_of_that_barrier_eV": {"HSE06": 0.06, "LAK": 0.06, "r²SCAN": 0.05, "PBEsol": 0.05}, "agreement_of_the_functionals": {"formation_energy": "the same sign in all, with a spread of 0.30 eV, or 14% of its mean size", "shift_of_the_barrier": "the same sign in all, with a spread of 0.01 eV"}, "relaxed_structure": {"r²SCAN": {"bonds_angstrom": {"Nb244": {"O79": 2.0, "O92": 2.02, "O100": 2.21, "O97": 2.3, "Mo64": 2.86, "Mo65": 3.19}}, "new_bonds_between_host_atoms_angstrom": {"Mo68–O80": 2.08, "Mo69–O80": 2.16, "O80–Hf85": 2.1}, "broken_bonds_angstrom": {"O80–Hf88": 3.39}, "largest_move_of_a_host_atom_angstrom": {"within 5 Å": 1.96, "beyond": 0.17}, "near_atoms_angstrom": {"Nb244": [0.0, 0.0, 0.0], "O79": [1.61, 0.84, -0.83], "O92": [0.06, -1.7, 1.09], "O100": [-1.3, 0.86, 1.56], "O97": [1.34, 0.9, 1.64], "Mo61": [1.01, -0.39, -2.48], "Mo64": [-1.63, -0.92, -2.17], "Mo65": [-1.31, 1.73, -2.34], "Hf88": [-1.52, -2.91, 0.5], "Hf91": [2.67, 2.14, 0.56], "Hf90": [-2.55, 2.32, 0.42], "Hf110": [0.1, 2.25, 2.67], "Mo62": [1.17, 2.39, -2.31], "O104": [-2.51, -1.74, 1.89], "O94": [-0.87, 3.32, 1.15], "O80": [-3.53, -0.65, -1.03], "O105": [2.74, -1.74, 1.96]}}}, "other_minima_without_the_electronic_search": {"r²SCAN": [{"eV_higher": 0.08, "bonded_to": "five O and one Mo"}, {"eV_higher": 0.38, "bonded_to": "five O"}]}, "electrons": {"HSE06": {"oxide_edges_nearest_the_defect_in_the_clean_stack_eV": {"valence": -4.2, "conduction": 1.49}, "those_edges_as_the_layer_of_defects_shifts_them_eV": {"valence": -4.13, "conduction": 1.56}, "peaks_that_it_adds_in_that_gap": [{"eV": -1.3, "state": "filled", "states_on_the_near_atoms": 0.8, "mostly_on": ["Nb244", "Hf88"]}, {"eV": 1.33, "state": "empty", "states_on_the_near_atoms": 1.6, "mostly_on": ["Nb244"]}], "bader_electrons_gained_by_the_electrode": -0.49, "bader_charges": {"Nb244": 1.69, "O79": -1.29, "O92": -1.34, "O100": -1.4, "O97": -1.37, "Mo64": 0.11, "Mo65": -0.3}, "their_changes_from_the_clean_stack": {"O79": 0.06, "O92": 0.02, "O100": 0.01, "O97": 0.02, "Mo64": -0.23, "Mo65": 0.07}, "spin_on_the_near_atoms_muB": 0.0, "shift_of_the_oxide's_bands_eV_by_distance_from_that_interface": {"5 Å": 0.07, "8 Å": 0.03, "11 Å": 0.02, "14 Å": 0.01, "17 Å": 0.0}}, "LAK": {"oxide_edges_nearest_the_defect_in_the_clean_stack_eV": {"valence": -3.54, "conduction": 1.26}, "those_edges_as_the_layer_of_defects_shifts_them_eV": {"valence": -3.48, "conduction": 1.33}, "peaks_that_it_adds_in_that_gap": [{"eV": -1.1, "state": "filled", "states_on_the_near_atoms": 0.8, "mostly_on": ["Nb244", "Hf88"]}, {"eV": 1.11, "state": "empty", "states_on_the_near_atoms": 1.8, "mostly_on": ["Nb244"]}], "bader_electrons_gained_by_the_electrode": -0.49, "bader_charges": {"Nb244": 1.68, "O79": -1.29, "O92": -1.34, "O100": -1.4, "O97": -1.38, "Mo64": 0.11, "Mo65": -0.32}, "their_changes_from_the_clean_stack": {"O79": 0.06, "O92": 0.03, "O100": 0.01, "O97": 0.02, "Mo64": -0.22, "Mo65": 0.07}, "spin_on_the_near_atoms_muB": 0.0, "shift_of_the_oxide's_bands_eV_by_distance_from_that_interface": {"5 Å": 0.06, "8 Å": 0.03, "11 Å": 0.02, "14 Å": 0.01, "17 Å": 0.0}}, "r²SCAN": {"oxide_edges_nearest_the_defect_in_the_clean_stack_eV": {"valence": -3.47, "conduction": 1.12}, "those_edges_as_the_layer_of_defects_shifts_them_eV": {"valence": -3.41, "conduction": 1.18}, "peaks_that_it_adds_in_that_gap": [{"eV": -1.01, "state": "filled", "states_on_the_near_atoms": 0.9, "mostly_on": ["Nb244", "Hf88"]}, {"eV": 1.01, "state": "empty", "states_on_the_near_atoms": 1.8, "mostly_on": ["Nb244"]}], "bader_electrons_gained_by_the_electrode": -0.46, "bader_charges": {"Nb244": 1.66, "O79": -1.27, "O92": -1.32, "O100": -1.38, "O97": -1.35, "Mo64": 0.11, "Mo65": -0.29}, "their_changes_from_the_clean_stack": {"O79": 0.05, "O92": 0.02, "O100": 0.01, "O97": 0.02, "Mo64": -0.22, "Mo65": 0.06}, "spin_on_the_near_atoms_muB": 0.0, "shift_of_the_oxide's_bands_eV_by_distance_from_that_interface": {"5 Å": 0.06, "8 Å": 0.03, "11 Å": 0.02, "14 Å": 0.01, "17 Å": 0.0}}, "PBEsol": {"oxide_edges_nearest_the_defect_in_the_clean_stack_eV": {"valence": -3.1, "conduction": 0.87}, "those_edges_as_the_layer_of_defects_shifts_them_eV": {"valence": -3.04, "conduction": 0.93}, "peaks_that_it_adds_in_that_gap": [{"eV": -0.98, "state": "filled", "states_on_the_near_atoms": 0.9, "mostly_on": ["Nb244", "Hf88"]}], "bader_electrons_gained_by_the_electrode": -0.43, "bader_charges": {"Nb244": 1.59, "O79": -1.22, "O92": -1.26, "O100": -1.32, "O97": -1.29, "Mo64": 0.11, "Mo65": -0.27}, "their_changes_from_the_clean_stack": {"O79": 0.05, "O92": 0.02, "O100": 0.01, "O97": 0.03, "Mo64": -0.21, "Mo65": 0.05}, "spin_on_the_near_atoms_muB": 0.0, "shift_of_the_oxide's_bands_eV_by_distance_from_that_interface": {"5 Å": 0.05, "8 Å": 0.03, "11 Å": 0.02, "14 Å": 0.01, "17 Å": 0.0}}}, "run_times": ["search of the defect's forms with the learned potential PET-MAD (243 atoms): 107 s on 16 vCPUs (Intel Xeon).", "relaxation with r²SCAN, 6 runs (243 atoms): 127 to 1,184 s each on 16 vCPUs (AMD EPYC, Intel Xeon, Intel Xeon 6975P-C).", "single point with r²SCAN, 4 runs (243 atoms): 264 to 1,696 s each on 32 vCPUs (AMD EPYC, AMD EPYC 9755, Intel Xeon).", "relaxations with a learned potential, and not DFT (243 atoms): 7 s on one shared H100.", "single point with HSE06 (243 atoms): 222 s on one H200.", "run in the DFT code that needed a larger machine (243 atoms): 2,358 s on 60 vCPUs (AMD EPYC).", "single point with HSE06 (243 atoms): 234 s on one H100.", "single point with LAK, 2 runs (243 atoms): 887 to 2,158 s each on 32 vCPUs (AMD EPYC, AMD EPYC 9755).", "single point with PBEsol, 2 runs (243 atoms): 430 to 556 s each on 32 vCPUs (AMD EPYC)."]}